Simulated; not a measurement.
{"formula": "Sc3Ir6Si5", "space_group": "Pmmn", "property": "Mössbauer parameters", "of": {"nucleus": "193Ir"}, "method": {"name": "r²SCAN", "program": "dft", "known_error": "These runs use's own PAW data, which differ from the ground state's."}, "notes": ["Spin–orbit coupling is left out, which can move the gradients at and beside Ir. In our tests it moved some heavy elements' by next to nothing, and Bi's in Bi₂Se₃ by over half.", "Where the asymmetry is near 1, the signs and Vzz's axis say little.", "The line was fitted to shifts from −2.26 to +0.26 mm/s, so one outside that range may be further off."], "structure": {"origin_choice": 2, "cell": {"a": 3.986, "b": 12.156, "c": 8.717}, "sites": [["Sc", "2a", 0.25, 0.25, 0.2435], ["Sc", "4e", 0.25, 0.5523, 0.2569], ["Ir", "2b", 0.25, 0.75, 0.1174], ["Ir", "2b", 0.25, 0.75, 0.4701], ["Ir", "4e", 0.25, 0.0865, 0.5118], ["Ir", "4e", 0.25, 0.5647, 0.9078], ["Si", "2a", 0.25, 0.25, 0.6909], ["Si", "4e", 0.25, 0.1292, 0.9623], ["Si", "4e", 0.25, 0.5944, 0.6407]], "relaxed_in": "r²SCAN", "starting_structure": "a calculated one from the Alexandria database"}, "values": {"sites": {"Ir1": {"isomer_shift_mm_per_s": -0.13, "quadrupole_splitting_mm_per_s": -3.65, "Vzz_1e21_V_per_m2": -23.6, "asymmetry": 0.18, "Vzz_axis": "along b"}, "Ir2": {"isomer_shift_mm_per_s": -0.26, "quadrupole_splitting_mm_per_s": 3.3, "Vzz_1e21_V_per_m2": 19.2, "asymmetry": 0.85, "Vzz_axis": "along c"}, "Ir3": {"isomer_shift_mm_per_s": 0.17, "quadrupole_splitting_mm_per_s": 1.58, "Vzz_1e21_V_per_m2": 9.54, "asymmetry": 0.67, "Vzz_axis": "at 58° to its shortest bond (to Si)"}, "Ir4": {"isomer_shift_mm_per_s": 0.35, "quadrupole_splitting_mm_per_s": -1.75, "Vzz_1e21_V_per_m2": -11.3, "asymmetry": 0.11, "Vzz_axis": "at 23° to its shortest bond (to Si)"}}, "mean_isomer_shift_mm_per_s": 0.11}, "ground_state": {"method": "r²SCAN", "program": "dft", "energy_above_hull_meV_per_atom": 35, "magnetic_order": "none"}, "notes_on_the_results": {"notes": ["The parameters are for atoms at rest. Velocities are for the γ ray of 73 keV. The splitting has the sign of eQVzz, for the ground level's tabulated quadrupole moment Q of +751 mb (Stone, IAEA, INDC(NDS)-0833, 2021). A site's number counts its element's sites in the structure's order.", "By Löwdin's projections in the DFT code, Ir1's d orbitals hold 8.09 electrons, and dxy + dx²−y² − (dxz + dyz)/2 − dz² is −0.07, with z along the axis of Vzz; Ir2's d orbitals hold 8.09 electrons, and dxy + dx²−y² − (dxz + dyz)/2 − dz² is −0.03, with z along the axis of Vzz; Ir4's d orbitals hold 8.13 electrons, and dxy + dx²−y² − (dxz + dyz)/2 − dz² is −0.07, with z along the axis of Vzz. These counts move charge from anions to cations, so they compare only between sites with like neighbours, and to about 0.03 electron. A positive imbalance makes Vzz more positive, but uneven p orbitals, which aren't counted, often outweigh it.", "The isomer shift is against Ir metal, from the density at the nucleus by a straight line that is fitted to the measured shifts of 7 sites. So few sites make the known error itself unsure, and five of them are complex ions, which we calculated in salts of our own choice."]}, "run_times": {"this_property": ["r²SCAN single point with electric field gradients (28 atoms, 216 k-points): 55 s on 4 vCPUs (Intel Xeon).", "r²SCAN single point with electric field gradients on a coarser k-mesh as a check (28 atoms, 144 k-points): 75 s on 4 vCPUs (Intel Xeon).", "r²SCAN single point (28 atoms, 216 k-points): 57 s on 16 vCPUs (AMD EPYC).", "Together these used 24 vCPU-minutes."]}}